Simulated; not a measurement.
{"formula": "Mg2SiO4", "space_group": "Imma", "property": "quasiparticle band gap", "method": {"name": "G₀W₀ from r²SCAN, without phonons or spin–orbit coupling", "program": "dft", "known_error": "In our tests on 11 crystals to which it gave over 7 eV, G₀W₀ from r²SCAN missed the measured band gap by 0.45 eV on average and by up to 0.9, and was too wide in all five oxides and too narrow in three of four fluorides."}, "notes": ["Those differ slightly, which adds to the error of any difference between the runs, and can by itself fail a check.", "Excitons absorb light below this gap: by some tens of meV in a covalent semiconductor, by up to several tenths of an eV in an oxide, and by 1 to 4 eV where molecular ions or separate groups, such as NO₂⁻ or VO₄³⁻, hold them.", "The DFT code gives the quasiparticle levels, and our own scripts extrapolate them in plane waves and k-points and interpolate them onto a denser mesh of k-points.", "Coordinates of k are in the reciprocal axes of the conventional cell.", "The remaining notes are on the crystal's structure and ground state.", "The measured crystal that matches it was made under high pressure, and may be only metastable at normal pressure.", "A real form can lie above another if it is made at high pressure or temperature. DFT can also misrank two forms, as r²SCAN puts rutile above anatase, and hcp Co above bcc."], "caution": "Some of these results are doubtful; see the notes after them.", "values": {"band_gap_eV": 8.36, "gap_type": "indirect, but nearly direct", "valence_top_at": "zone-boundary point k = (0, 1, 0)", "conduction_bottom_at": "Γ", "least_direct_gap_eV": 8.37, "least_direct_gap_at": "Γ", "numerical_error_eV": 0.09, "quasiparticle_weight_at_valence_top": 0.81, "quasiparticle_weight_at_conduction_bottom": 0.86, "gap_between_the_same_states_in_r²SCAN_eV": 5.59, "gap_between_the_same_states_with_bare_exchange_eV": 15.7}, "measured": ["Measured on Mg2SiO4 (forsterite, Pnma): band gap 8.7 eV (300 K, normal-incidence specular reflectance).", "Measured on Mg2SiO4 (forsterite, Pnma): band gap 8.8 eV (298 K, approximate value).", "Measured on Mg2SiO4 (forsterite, Pnma): band gap 8.8 eV."], "structure": {"cell": {"a": 5.7, "b": 11.439, "c": 8.248}, "sites": [["Mg", "4a", 0, 0, 0], ["Mg", "4e", 0, 0.25, 0.0289], ["Mg", "8g", 0.25, 0.6275, 0.25], ["Si", "8h", 0, 0.1198, 0.3831], ["O", "4e", 0, 0.25, 0.2828], ["O", "4e", 0, 0.25, 0.7826], ["O", "8h", 0, 0.0098, 0.2553], ["O", "16j", 0.239, 0.1227, 0.4926]], "relaxed_in": "r²SCAN", "starting_structure": "a measured one from the Crystallography Open Database"}, "ground_state": {"method": "r²SCAN", "program": "dft", "energy_above_hull_meV_per_atom": 38, "band_gap_eV": 5.59, "magnetic_order": "none"}, "notes_on_the_results": {"notes": ["Other k-points, in another valley or along a flat band, lie so near an edge in energy that whether the gap is direct is too close to tell. Taken at face value, the valence band is 0.01 eV lower at the zone-boundary point k = (0, 0.5, 0.5) than at the zone-boundary point k = (0, 1, 0).", "In r²SCAN the valence-band top is at Γ, where G₀W₀'s band is too near its own top to tell which is higher.", "On 27 k-points, with the screening and the empty bands cut off at 100 eV, G₀W₀'s gap is an unconverged 7.79 eV. Extrapolating the mesh, from 9 and 27 points, changes that by −0.01 eV. Extrapolating the basis, by runs with harder PAW files and cutoffs of up to 260 eV on a coarser mesh, and by a remainder that is fitted to higher cutoffs in small cells, changes it by +0.57 eV. An edge lies between the mesh's points, where the correction is interpolated. The numerical error is about ±0.09 eV, mostly from the basis.", "Leaving out phonons usually makes so wide a gap wider than the real one, but G₀W₀ itself can fall short here, and the two errors then partly cancel: against measured gaps with the phonons' narrowing removed, G₀W₀ from r²SCAN was 0.3 eV too narrow in MgO and 0.9 in LiF.", "The remaining notes are on the crystal's structure and ground state.", "The crystal lies 38 meV per atom above another structure of this formula, a measured one (COD 9014297) in space group Pnma."]}, "run_times": {"this_property": ["G₀W₀@r²SCAN quasiparticle energies with their ground state, 2 runs (28 atoms, 707 bands, 100 eV screening cutoff): 8 s (3 k-points) and 16 s (9 k-points) on 4 vCPUs (AMD EPYC).", "G₀W₀@r²SCAN quasiparticle energies with their ground state (28 atoms, 3×3×3 k-mesh, 707 bands, 100 eV screening cutoff): 12 s on 16 vCPUs (AMD EPYC).", "G₀W₀@r²SCAN quasiparticle energies with their ground state, 2 runs (28 atoms, 3 k-points): 79 s (753 bands, 105 eV screening cutoff) and 3.5 min (1,390 bands, 165 eV screening cutoff) on 4 vCPUs (AMD EPYC).", "G₀W₀@r²SCAN quasiparticle energies with their ground state (28 atoms, 3 k-points, 2,656 bands, 260 eV screening cutoff): 5.6 min on 16 vCPUs (AMD EPYC).", "r²SCAN single point with band energies (28 atoms, 32 k-points, bands at 7 k-points): 8 s on 4 vCPUs (AMD EPYC).", "Together these used 1.9 vCPU-hours."]}}